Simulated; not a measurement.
{"material": "amorphous Co₆₀B₂₈C₆W₆", "nominal_atomic_percent": {"B": 28.0, "C": 6.0, "Co": 60.0, "W": 6.0}, "how_its_cells_were_made": "The learned potential PET-OMat-S 1.0 cooled 4 melts of about 100 atoms (starting temperature 2500 to 2600 K) at 68 to 71 K/ps, with its pressure corrected to DFT's, to 45% of their starting temperature, and then to 300 K in a few ps. VASP, in r²SCAN at one k-point, with collinear spin from a ferromagnetic start, then relaxed each glass's atoms and volume at 0 K. So fast a quench leaves more disorder than a real glass has, and the composition may really crystallise or unmix.", "cell": "Number 4 of 4. One cell's values scatter about the glass's.", "atoms_in_the_cell": {"B": 28, "C": 6, "Co": 60, "W": 6}, "structure": {"method": "A learned potential's quench, relaxed in r²SCAN by VASP.", "cubic_cell_side_angstrom": 9.741, "positions_angstrom": {"B": [[2.25, 9.09, 2.56], [9.67, 1.74, 8.28], [7.49, 4.07, 6.4], [3.5, 2.22, 7.13], [3.61, 6.38, 3.0], [1.63, 9.22, 5.57], [8.67, 8.47, 3.5], [0.29, 9.08, 0.2], [3.65, 2.11, 3.78], [2.12, 4.77, 8.8], [8.28, 1.31, 7.22], [8.76, 9.23, 6.99], [2.75, 5.45, 4.26], [5.57, 4.77, 4.24], [2.7, 1.62, 0.43], [6.33, 0.55, 4.94], [4.94, 0.72, 3.79], [7.95, 7.42, 5.01], [6.06, 3.58, 5.44], [5.73, 2.45, 9.72], [5.82, 8.35, 1.73], [6.03, 4.5, 2.49], [7.45, 8.61, 0.38], [5.73, 5.55, 8.18], [4.64, 6.38, 9.35], [6.33, 8.92, 8.75], [8.26, 3.92, 0.28], [3.05, 8.85, 8.37]], "C": [[0.17, 1.37, 2.43], [8.69, 6.41, 7.94], [7.21, 1.22, 2.13], [0.24, 4.47, 3.78], [4.08, 8.29, 5.43], [9.23, 6.4, 1.53]], "Co": [[0.56, 9.72, 3.81], [7.59, 7.73, 7.23], [4.15, 0.15, 1.94], [9.15, 6.39, 3.62], [6.58, 6.93, 9.43], [2.01, 3.5, 3.72], [7.7, 4.87, 8.31], [0.12, 7.89, 5.75], [0.29, 0.83, 6.33], [8.69, 0.01, 1.76], [5.28, 6.4, 1.71], [3.8, 5.28, 7.63], [0.88, 5.64, 0.46], [1.96, 1.33, 8.17], [2.11, 3.47, 1.16], [2.25, 9.39, 0.39], [0.32, 3.58, 9.13], [7.71, 5.27, 1.58], [2.88, 7.42, 1.55], [6.07, 8.23, 5.33], [2.02, 7.52, 4.03], [0.99, 8.74, 7.95], [3.37, 5.25, 0.64], [6.62, 9.51, 3.13], [4.58, 8.12, 3.42], [6.51, 0.34, 7.09], [8.3, 1.65, 3.52], [3.51, 3.2, 8.95], [1.83, 3.67, 7.09], [6.57, 6.47, 3.77], [0.13, 2.79, 4.91], [6.95, 2.93, 1.6], [3.28, 9.59, 6.58], [5.65, 2.68, 3.67], [1.05, 5.35, 5.29], [5.64, 4.47, 0.21], [4.8, 1.57, 5.68], [9.03, 7.33, 9.52], [7.71, 7.55, 1.96], [8.13, 9.51, 5.13], [4.06, 4.45, 2.9], [8.49, 0.02, 8.83], [1.61, 5.57, 2.63], [8.59, 5.76, 6.11], [0.59, 7.91, 1.9], [2.09, 1.41, 2.42], [2.25, 1.81, 5.51], [9.17, 3.24, 7.0], [3.1, 0.06, 4.22], [4.27, 6.42, 5.0], [4.59, 8.35, 0.16], [0.53, 1.41, 0.45], [2.58, 7.01, 8.93], [7.7, 2.32, 8.99], [0.76, 5.95, 7.69], [6.11, 5.57, 6.19], [2.43, 7.24, 6.47], [6.36, 0.54, 0.69], [4.35, 2.44, 1.47], [7.38, 2.13, 5.65]], "W": [[4.88, 7.7, 7.44], [3.82, 3.91, 5.51], [5.64, 3.22, 7.59], [4.53, 0.83, 8.67], [9.59, 3.42, 2.06], [7.82, 4.2, 4.05]]}}, "density": {"method": "The volume that VASP's r²SCAN gave after the learned potential's quench.", "known_error": "Against 31 measured amorphous metals it was 3% high on average, and its root-mean-square error in a change was 9%.", "g_per_cm3": 9.01}}